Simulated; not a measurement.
{"formula": "C30H44P2PtS2", "space_group": "P-1", "property": "refractive index and optical absorption", "method": {"name": "r²SCAN+rVV10 by independent particles, moved to HSE06's gap, without excitons, local fields, phonons or spin–orbit coupling", "program": "dft", "known_error": "In our tests on three crystals of molecules or rare-gas atoms the refractive index was 6 to 9% too high, partly because their relaxed cells are denser than the measured ones."}, "notes": ["If p, d or f levels of Pt form a band edge, spin–orbit coupling mixes them, which can shrink the spread between polarisations.", "The onsets rest on HSE06's gap, which is too narrow in such crystals, and leave out excitons, which lower a real edge and so take back much of that error, or reverse it. In our two tests, that gap lay 0.3 and 0.4 eV above the measured edge of absorption.", "Coordinates of k are in the reciprocal axes of the conventional cell.", "The remaining notes are on the crystal's structure and ground state.", "In a crystal of molecules, the gap in r²SCAN+rVV10 was typically 35 to 45% narrower than by G₀W₀ in our tests."], "values": {"refractive_index_at_long_wavelengths": 1.84, "electronic_permittivity": 3.39, "refractive_index_at_589_nm": 1.92, "refractive_index_at_589_nm_by_polarisation": {"at 24° from b": 1.69, "at 47° from c": 1.8, "at 36° from a": 2.23}, "birefringence_at_long_wavelengths": 0.417, "birefringence_at_589_nm": 0.543, "abbe_number": 13, "onset_of_direct_absorption_at_1_per_μm_eV": 3.62, "onset_above_band_gap_eV": 0.02, "onset_of_direct_absorption_at_10_per_μm_eV": 3.62, "direct_absorption_at_589_nm_per_μm": 0, "efficiency_of_an_ideal_solar_cell_0.5_μm_thick_by_direct_absorption_percent": 0.8}, "structure": {"cell": {"a": 8.609, "b": 9.237, "c": 11.064, "alpha": 97, "beta": 103.17, "gamma": 116.78}, "sites": [["Pt", "1a", 0, 0, 0], ["C", "2i", 0.1283, 0.2949, 0.2881], ["C", "2i", 0.1505, 0.1863, 0.3761], ["C", "2i", 0.1707, 0.4285, 0.0752], ["C", "2i", 0.1902, 0.0449, 0.9142], ["C", "2i", 0.2029, 0.7011, 0.5391], ["C", "2i", 0.2437, 0.4597, 0.9625], ["C", "2i", 0.2627, 0.8521, 0.2108], ["C", "2i", 0.2936, 0.8159, 0.3306], ["C", "2i", 0.3061, 0.0696, 0.8601], ["C", "2i", 0.3937, 0.8917, 0.149], ["C", "2i", 0.4051, 0.1291, 0.6721], ["C", "2i", 0.4251, 0.3142, 0.1949], ["C", "2i", 0.4379, 0.1016, 0.7953], ["C", "2i", 0.4389, 0.5103, 0.7188], ["C", "2i", 0.4632, 0.8298, 0.3895], ["P", "2i", 0.185, 0.2616, 0.1417], ["H", "2i", 0.0145, 0.7334, 0.7449], ["H", "2i", 0.0243, 0.39, 0.0467], ["H", "2i", 0.0679, 0.0535, 0.3254], ["H", "2i", 0.0919, 0.6503, 0.5803], ["H", "2i", 0.1065, 0.2051, 0.459], ["H", "2i", 0.1346, 0.8486, 0.1647], ["H", "2i", 0.1897, 0.3436, 0.8891], ["H", "2i", 0.2076, 0.5443, 0.9178], ["H", "2i", 0.2135, 0.429, 0.3369], ["H", "2i", 0.24, 0.6053, 0.5152], ["H", "2i", 0.2413, 0.5433, 0.1533], ["H", "2i", 0.2743, 0.119, 0.6249], ["H", "2i", 0.2935, 0.2168, 0.4123], ["H", "2i", 0.2991, 0.4901, 0.6951], ["H", "2i", 0.3198, 0.8124, 0.6092], ["H", "2i", 0.3658, 0.9186, 0.0561], ["H", "2i", 0.3931, 0.5194, 0.9951], ["H", "2i", 0.4273, 0.2166, 0.2413], ["H", "2i", 0.4416, 0.4142, 0.7661], ["H", "2i", 0.4576, 0.2915, 0.1071], ["H", "2i", 0.467, 0.4886, 0.6288], ["H", "2i", 0.4942, 0.8099, 0.4843], ["S", "2i", 0.1137, 0.7516, 0.3969]], "relaxed_in": "r²SCAN+rVV10", "starting_structure": "a measured one from the Crystallography Open Database"}, "ground_state": {"method": "r²SCAN+rVV10", "program": "dft", "energy_above_hull_meV_per_atom": 147, "magnetic_order": "none"}, "notes_on_the_results": {"notes": ["Every transition is moved up by 0.69 eV, which makes the least direct gap 3.62 eV, as in HSE06. That is also its band gap, to within 0.02 eV.", "The transition across r²SCAN+rVV10's least direct gap, at the zone-boundary point k = (0.5, 0, 0), is allowed: its Kane energy 2|p|²/m is 2.22 eV, as a mean over polarisations.", "Some polarisation reaches 1 per μm at 3.62 eV, and at 4.25 eV all of them do, a spread of 0.63 eV. The first polarisation lies at 39° from a and the last at 31° from b, 90° apart.", "Up to 11 eV, the mean ε₂, smoothed by 0.1 eV, has 5 peaks, of which the lowest in energy and the most prominent are 5.3 at 3.7 eV, 3.5 at 4.3 eV, 1.9 at 5.9 eV and 2.0 at 7.4 eV.", "The remaining notes are on the crystal's structure and ground state.", "Its volume ends 5% smaller than in the measured structure from which it began. The calculation leaves out thermal and zero-point expansion.", "The crystal's relaxation began in space group P1 with 79 atoms in the primitive cell, and ended within 0.03 Å of the higher symmetry of space group P-1."]}, "run_times": {"this_property": ["HSE06 single point with band energies (79 atoms, 12 k-points, bands at 6 k-points): 50 s on 32 vCPUs (Intel Xeon).", "r²SCAN+rVV10 single point with independent-particle optics (79 atoms, 36 k-points, 291 bands, k·p interpolation between the k-points): 3.3 min on 16 vCPUs (Intel Xeon).", "r²SCAN+rVV10 single point with independent-particle optics (79 atoms, 36 k-points, 1 k-point for the optics, 114 empty bands): 41 s on 16 vCPUs (AMD EPYC).", "Together these used 91 vCPU-minutes."]}}